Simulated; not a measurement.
{"formula": "TiNiPtAl", "space_group": "F-43m", "property": "plasma frequency and Fermi velocity", "method": {"name": "r²SCAN", "program": "The DFT code and BoltzTraP2 26.3.1", "known_error": "In our tests on 28 metals, its plasma frequencies missed the measured ones by 13% in the median and were mostly too high, most of all in the magnets Fe and FeSn, at 1.7 and 2.6 times the measured."}, "notes": ["BoltzTraP2 interpolated the bands from 120 irreducible k-points. The sums over the Fermi surface are at 300 K, without spin–orbit coupling. The plasma frequency is Drude's, unscreened. All electrons are taken to have one mean free path λ, which isn't calculated. Correlations that make electrons heavier are left out."], "values": {"plasma_frequency_eV": 4.01, "rms_fermi_velocity_1e5_m_per_s": 3.3, "resistivity_times_mean_free_path_1e-16_ohm_m2": 10.4}, "structure": {"cell": {"a": 6.06}, "sites": [["Ti", "4a", 0, 0, 0], ["Ni", "4c", 0.25, 0.25, 0.25], ["Pt", "4d", 0.75, 0.75, 0.75], ["Al", "4b", 0.5, 0.5, 0.5]], "relaxed_in": "r²SCAN", "starting_structure": "a calculated one from the Open Quantum Materials Database"}, "ground_state": {"method": "r²SCAN", "program": "dft", "energy_above_hull_meV_per_atom": 7, "magnetic_order": "none"}, "notes_on_the_results": {"notes": ["On their own k-mesh, these sums have 0.78 states per eV and atom at the Fermi level."]}, "run_times": {"this_property": ["r²SCAN single point with band energies, 3 runs (4 atoms, 9×9×9 k-mesh): from 8 s (bands at 56 k-points) to 15 s (bands at 320 k-points) on 4 vCPUs (AMD EPYC), summing to 32 s.", "BoltzTraP2, band interpolation and Boltzmann transport, 2 runs (4 atoms, 4 bands): 4 s (120 irreducible k-points) and 5 s (56 irreducible k-points) on 4 vCPUs (AMD EPYC).", "Together these used 2.7 vCPU-minutes."]}}